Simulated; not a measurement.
{"formula": "RbK3Na2Br6", "space_group": "C2/m", "property": "effective masses", "method": {"name": "r²SCAN+rVV10 without spin–orbit coupling or phonons, as the bare bands' conductivity masses, averaged over each edge's carriers at 300 K", "program": "The DFT code and BoltzTraP2 26.3.1", "known_error": "We have no test on bands as narrow as its holes', whose masses depend strongly on the functional, and whose real carriers often hop as small polarons, while in our tests the electrons' masses of 12 semiconductors were 8% off HSE06's."}, "notes": ["A carrier's mass is the harmonic mean over directions.", "The distance to the next band is the least at one k-point, among the states within 0.1 eV of the edge.", "The remaining notes are on the crystal's structure and ground state.", "The gap of a halide in r²SCAN+rVV10 is typically 25 to 35% too narrow, by our tests."], "values": {"electron_mass_mₑ": 0.38, "electron_masses_by_direction_mₑ": {"at 15° from the normal to the ab plane": 0.37, "across that direction": 0.38}, "electron_density_of_states_mass_mₑ": 0.37, "effective_density_of_conduction_states_at_300_K_per_cm3": 5.6e+18, "conduction_bottom_at": "Γ", "distance_to_the_next_conduction_band_eV": 1.38, "hole_mass_mₑ": 3.8, "hole_masses_by_direction_mₑ": {"at 10° from [101]": 3.7, "along b": 3.8, "at 23° from c": 3.9}, "hole_density_of_states_mass_mₑ": 5.2, "effective_density_of_valence_states_at_300_K_per_cm3": 2.9e+20, "valence_top_at": "Γ", "distance_to_the_next_valence_band_eV": 0.0}, "structure": {"cell": {"a": 19.684, "b": 4.513, "c": 9.103, "beta": 103.32}, "sites": [["Rb", "2a", 0, 0, 0], ["K", "2c", 0, 0, 0.5], ["K", "4i", 0.3367, 0, 0.1693], ["Na", "4i", 0.3287, 0, 0.6586], ["Br", "4i", 0.1715, 0, 0.1053], ["Br", "4i", 0.172, 0, 0.5702], ["Br", "4i", 0.49, 0, 0.7346]], "relaxed_in": "r²SCAN+rVV10", "starting_structure": "a calculated one from the Alexandria database"}, "ground_state": {"method": "r²SCAN+rVV10", "program": "dft", "energy_above_hull_meV_per_atom": 29, "magnetic_order": "none"}, "run_times": {"this_property": ["r²SCAN+rVV10 single point with band energies, 5 runs (12 atoms, 24 k-points): from 9 s (bands at 50 k-points) to 29 s (bands at 320 k-points) on 16 vCPUs (Intel Xeon), summing to 94 s.", "BoltzTraP2, band interpolation and Boltzmann transport (12 atoms, 12 bands, 275 irreducible k-points): 6 s on 4 vCPUs (AMD EPYC).", "Together these used 25 vCPU-minutes."]}}